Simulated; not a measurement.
{"formula": "RuRh3Pt4", "space_group": "C2/m", "property": "electric field gradients and quadrupole couplings", "method": {"name": "r²SCAN", "program": "dft", "known_error": "These runs use's own PAW data, which differ from the ground state's."}, "notes": ["The gradients are for atoms at rest. Vzz is the tensor's principal value of largest size. A coupling is the size of eQVzz/h, for the isotope's tabulated quadrupole moment Q (Stone, IAEA, INDC(NDS)-0833, 2021). A site's number counts its element's sites in the structure's order.", "Spin–orbit coupling is left out, which can move the gradients at and beside Pt. In our tests it moved some heavy elements' by next to nothing, and Bi's in Bi₂Se₃ by over half."], "caution": "Some of these results are doubtful; see the notes after them.", "structure": {"cell": {"a": 17.896, "b": 2.736, "c": 4.749, "beta": 95.12}, "sites": [["Ru", "2a", 0, 0, 0], ["Rh", "2d", 0, 0.5, 0.5], ["Rh", "4i", 0.2501, 0, 0.75], ["Pt", "4i", 0.1245, 0, 0.3732], ["Pt", "4i", 0.3765, 0, 0.1249]], "relaxed_in": "r²SCAN", "starting_structure": "a calculated one from the Alexandria database"}, "values": {"sites": {"Ru": {"Vzz_1e21_V_per_m2": -0.57, "asymmetry": 0.25, "isotope": "101Ru", "quadrupole_coupling_size_MHz": 6.33, "highest_NQR_line_MHz": 1.88}, "Rh1": {"Vzz_1e21_V_per_m2": -1.86, "asymmetry": 0.5}, "Rh2": {"Vzz_1e21_V_per_m2": -2.95, "asymmetry": 0.06}, "Pt1": {"Vzz_1e21_V_per_m2": 6.22, "asymmetry": 0.22, "Vzz_axis": "at 34° to its shortest bond (to Ru)"}, "Pt2": {"Vzz_1e21_V_per_m2": 6.22, "asymmetry": 0.18, "Vzz_axis": "along a"}}}, "ground_state": {"method": "r²SCAN", "program": "dft", "energy_above_hull_meV_per_atom": 54, "magnetic_order": "none"}, "notes_on_the_results": {"notes": ["By Löwdin's projections in the DFT code, Pt1's d orbitals hold 8.87 electrons, and dxy + dx²−y² − (dxz + dyz)/2 − dz² is +0.07, with z along the axis of Vzz; Pt2's d orbitals hold 8.86 electrons, and dxy + dx²−y² − (dxz + dyz)/2 − dz² is +0.07, with z along the axis of Vzz. These counts move charge from anions to cations, so they compare only between sites with like neighbours, and to about 0.03 electron. A positive imbalance makes Vzz more positive, but uneven p orbitals, which aren't counted, often outweigh it.", "The gradient at Pt1 and Pt2 is what is left of large parts that cancel.", "At Ru, Rh1 and Rh2, a coarser mesh of k-points may change the gradient by up to a quarter, or by 0.04 × 10²¹ V/m² where it is small.", "We haven't compared a gradient at Pt1 and Pt2 with measurement, so the known error doesn't cover it."]}, "run_times": {"this_property": ["r²SCAN single point with electric field gradients (8 atoms, 3,960 k-points): 62 s on 16 vCPUs (Intel Xeon).", "r²SCAN single point with electric field gradients on a coarser k-mesh as a check (8 atoms, 1,750 k-points): 54 s on 4 vCPUs (Intel Xeon).", "r²SCAN single point (8 atoms, 900 k-points): 15 s on 16 vCPUs (AMD EPYC).", "Together these used 24 vCPU-minutes."]}}